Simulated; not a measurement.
{"formula": "Y2(CN2)3", "space_group": "R-3c", "property": "point defect", "of": {"defect": "P on N's site"}, "method": {"name": "HSE06 supercell at one k-point, with the atoms held where r²SCAN left them after a search in PBEsol, and corrected for its size", "program": "VASP 6.6.1, with our DFT code for the band gap and the permittivities, and pydefect 0.10.1 for the correction"}, "notes": ["Charges from +4 to −4 were calculated, in a supercell of 66 atoms whose images lie 10.6 Å apart. There, at one mean-value k-point, away from Γ, VASP relaxed 30 defect structures with PBEsol, and then, with r²SCAN, the best at each charge that the defect held. A relaxation stops, often at its first step in the second functional, once it is predicted to gain under 4 meV more in the first or 8 meV in the second, and that gain is counted. One that runs out of steps may have up to 50 meV left. The size correction (after Kumagai and Oba) uses a static permittivity of 6.0 to 12.7 by axis.", "The remaining notes are on the crystal's structure and ground state.", "The gap in r²SCAN is typically 20 to 30% too narrow, by our tests."], "caution": "Some of these results are doubtful; see the notes after them.", "structure": {"cell": {"a": 6.451, "c": 29.738}, "sites": [["Y", "12c", 0, 0, 0.1635], ["C", "18e", 0.2926, 0, 0.25], ["N", "36f", 0.0065, 0.4143, 0.9553]], "relaxed_in": "r²SCAN", "starting_structure": "a calculated one from the Materials Project"}, "values": {"host_band_gap_eV": 5.22, "stable_charges": [4, 2, 0, -2, -4], "further_charges_may_be_stable": true, "transition_levels": [{"charges": "+4/+2", "above_valence_band_eV": 0.46, "below_conduction_band_eV": 4.77}, {"charges": "+2/0", "above_valence_band_eV": 1.32, "below_conduction_band_eV": 3.9}, {"charges": "0/-2", "above_valence_band_eV": 4.66, "below_conduction_band_eV": 0.57}, {"charges": "-2/-4", "above_valence_band_eV": 5.14, "below_conduction_band_eV": 0.08}]}, "ground_state": {"method": "r²SCAN", "program": "our DFT code", "energy_above_hull_meV_per_atom": 7, "magnetic_order": "none"}, "notes_on_the_results": {"notes": ["VASP then ran HSE06 on nine of the defect's structures and on the perfect cell, with the atoms held. Those are the states that were stable in r²SCAN or might become so, and the hybrid hasn't tested any other charge. The valence-band top is the perfect cell's highest level, moved by r²SCAN's step from its k-point to the true top, and the gap of 5.2 eV is HSE06's by our DFT code.", "As the Fermi level rises through the gap, the defect's charge goes from +4 to +2, then 0, then −2, then −4. (+4/+2) lies 0.46 eV above the valence-band top and 4.77 eV below the conduction-band bottom. It takes more than one electron at once (negative U), and there the charge +3 lies 0.61 eV higher. (+2/0) lies 1.32 eV above the valence-band top and 3.90 eV below the conduction-band bottom. It takes more than one electron at once, but there the charge +1 lies 0.08 eV higher, so near that a negative U isn't shown. (0/−2) lies 4.66 eV above the valence-band top and 0.57 eV below the conduction-band bottom. It takes more than one electron at once, but there the charge −1 lies 0.09 eV higher, so near that a negative U isn't shown. (−2/−4) lies 5.14 eV above the valence-band top and 0.08 eV below the conduction-band bottom. It takes more than one electron at once (negative U), and there the charge −3 lies 0.33 eV higher.", "Counting from the valence-band top, the study from r²SCAN's energies, in the same gap, has (+4/+2) at 0.32 eV; (+2/+1) at 1.13 eV; (+1/0) at 1.23 eV; (0/−2) at 4.57 eV; (−2/−4) at 5.03 eV.", "At a charge of 0, it has 1 C at 1.64 Å, where N had 1 C at 1.22 Å, and lies 1.4 Å off the site. At a charge of −2, it has 1 C at 1.66 Å, where N had 1 C at 1.22 Å, and lies 1.2 Å off the site. At a charge of +2, it has 1 C at 1.71 Å and 1 N at 1.82 Å, where N had 1 C at 1.22 Å, and lies 1.6 Å off the site, and one N atom has moved 0.8 Å towards the defect's site. At a charge of −4, it has 1 C at 1.66 Å, where N had 1 C at 1.22 Å, and lies 1.1 Å off the site. At a charge of +4, it has 2 N at 1.72 Å and 1 C at 1.82 Å, where N had 1 C at 1.22 Å, and lies 2.2 Å off the site, and one C atom has moved 1.1 Å away from the defect's site.", "At a charge of +2, HSE06 leaves a force of 0.9 eV/Å, net of any in the perfect cell, on an atom, so that state might gain up to some tenths of an eV by relaxing.", "That near the conduction-band bottom, and at so high a charge, (−2/−4) may not lie in the gap at all, given the error of the correction for the cell's size.", "No charge more positive than +4 was calculated, though it may reach one, so a level may be missing. At a charge of +4 it has moved so far that it is really an interstitial beside a vacancy. An electron that might trap itself beside it wasn't sought. Only the nearest neighbours are listed, so longer bonds may be left out.", "In the study in r²SCAN, the last hole at a charge of +4 is bound hardly more deeply, if at all, than one that traps itself in the perfect crystal, which gains 0.54 eV with its self-interaction avoided. So it may belong or pass to the host, and that charge may not be stable. HSE06 often makes so wide a gap too narrow, by a few tenths of an eV or, in the widest, by over 2 eV, so levels may lie further from one edge or both than is given, and one just inside the true gap may be missed.", "The remaining notes are on the crystal's structure and ground state.", "The crystal lies 7 meV per atom above another structure of this formula, one built by analogy with a form of Tm₂C₃N₆, in space group C2/m."], "on_the_method": {"known_error": "This sort of defect wasn't checked systematically, but donors' levels deeper than 0.1 eV were 0.3 eV from measured ones on average, and anion vacancies' 0.5 eV."}}, "run_times": {"this_property": ["Our DFT code, r²SCAN single point (22 atoms, 36 k-points): 7 s on 4 vCPUs (AMD EPYC).", "Our DFT code, HSE06 single point with band energies (22 atoms, 25 k-points, bands at 4 k-points): 77 s on 16 vCPUs (AMD EPYC).", "Our DFT code, r²SCAN single point with band energies (22 atoms, 64 k-points, bands at 4 k-points): 10 s on 4 vCPUs (AMD EPYC).", "Our DFT code, r²SCAN DFPT Γ-point phonons, permittivity and Born charges with their ground state (22 atoms, 36 k-points, further k-points of its own for the field's response): 47 s on 16 vCPUs (Intel Xeon).", "pydefect, finite-size charge corrections, 46 runs: 2 to 4 s each on 4 vCPUs, summing to 2.0 min.", "Its runs, timed or not, include those on the perfect crystal, and the semilocal search for the defect's structures."]}}